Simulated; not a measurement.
{"film": "amorphous InGaZnO₄", "defect": "an oxygen vacancy", "method": "Plane-wave PAW DFT in VASP 6.6.1, with the potentials In_d, Ga_d_GW, Zn, O and H, at 450 eV, in a periodic amorphous cell of about 72 metal atoms, made self-consistent at the one k-point (¼, ¼, ¼). Each run begins with a rough one in PBEsol, which in a charged cell gives a BRMIX warning, as it starts from neutral atoms. Every run is a single point at a structure that r²SCAN relaxed in our DFT code, in a cell that a learned potential had quenched. A defect's structure is a minimum from a search about one site. It needn't be the lowest there, nor its charge the stable one. The cell has one defect for about 100 O, and a uniform background cancels any charge. Its O are matched to the perfect film's by the least movement, which also names any vacant site, and a distance from the defect is from the nearest of that site and its H. The O K edge is the absorption of X-rays by one O's 1s electron, in the dipole approximation, as the mean of three polarisations. The cell is made self-consistent, without spin, with a whole 1s electron or half of one taken from that O and from the cell, in the meta-GGA r²SCAN or LAK. With that density held, the empty levels are found at four special k-points. A line's energy is its level, plus the cost in total energy of the whole hole in the same functional, plus one constant for each method, which puts crystalline ZnO's highest peak at 537.6 eV, the median of seven published spectra, which span 1.1 eV. Lines are Gaussians, 1 eV wide at half height, and there are no vibrations or excitations of a second electron. Everything is for 528 to 548 eV. The edge is where the cross-section first reaches 0.25 Mb, the mean energy is weighted by it, and a peak is a maximum that stands out by 3% of the highest. An initial-state shift is the depth of r²SCAN's 1s level with no hole, less the mean in the perfect cell. For that, the levels of the half of the atoms that lie furthest from the defect are aligned with the perfect cell's. The O is the hydroxyl's, or at a vacancy the one within 4 Å whose level the vacancy changes most, up or down. It's compared with the O at the same site of the perfect film. A film's spectrum would be the mean over all its O. The initial-state shifts aren't corrected for the charged defect's periodic images or background. In, Ga and Zn count as bonded to O within 2.65, 2.35 and 2.5 Å, and to H within 2.45, 2.2 and 2.25, and H to O within 1.3.", "film's_making": "The film is modelled by 8 cubic, periodic and stoichiometric cells of 168 atoms, with no surface and no hydrogen of their own. A learned potential cooled each from a melt, at 10 K/ps from 1,900 to 700 K, at no pressure. r²SCAN relaxed the cells to zero pressure, though a cube keeps a shear stress of about 1 GPa, and aged them: it put a vacancy (neutral, and +2) or a proton at each O, or a hydride beside each metal atom, relaxed, undid that and relaxed again, and kept any form that was over 0.04 eV lower with no O–O or metal–metal bond. A wider search can still find lower ones. A sputtered or ALD film isn't made so, and its structure may differ.", "known_errors": "At three sites in r²SCAN with a whole hole, a 3×3×3 mesh in place of the four k-points changed the cross-section by 1% on average, and moved the edge and peaks by at most 0.1 eV, though a faint peak can come or go. No larger cell was tried, and no second code has repeated a spectrum.", "lab_check": "Six measured peaks of crystalline β-Ga₂O₃, In₂O₃ and Mg(OH)₂ were compared with our nearest ones. On the scale that we had fixed beforehand, from the highest peaks of ZnO and MgO, r²SCAN's with a whole hole were 1.0 eV off on average, or 30% of the peaks' spacing, which misses our bar of 15%. That matched different peaks of MgO, so after seeing the spectra we set the scale here on ZnO alone. On it the miss is 0.5 eV (15%) with a whole hole in either functional, which is no fresh test. Half a hole does as well on the oxides, but gives no separate first peak in the hydroxide. The heights weren't checked, and we found no measured spectrum of a film like these or of a defect.", "series": "O K edges: oxygen vacancies in amorphous InGaZnO₄", "cell": {"name": "cell 4, site 122", "atoms_with_no_defect": "In24 Ga24 Zn24 O96", "side_Å": 12.96, "film's_density_g/cm³": 5.84}, "charge": "+2", "metals_about_the_vacant_site_in_the_perfect_film": "In2Zn", "atoms_within_4_Å_of_the_defect_or_described_below,_by_their_numbers_in_this_cell,_xyz_in_Å": "the vacant site: 0.00 0.00 0.00; O 121: 0.07 1.80 0.71; Zn 54: -1.48 1.24 -0.47; In 0: 1.75 0.99 -0.56; O 160: 1.93 -0.34 1.06; In 15: 0.19 -1.16 2.01; O 84: -1.97 -0.30 -1.57; Zn 61: -0.29 -0.83 -2.52; O 82: -1.78 -1.50 1.38; O 132: 1.08 0.53 -2.48; Zn 53: -2.50 -1.81 -0.51; O 90: -0.18 -2.63 -1.85; O 112: 2.32 -2.27 -0.76; O 148: -3.01 1.17 0.96; Zn 59: 0.21 1.86 2.83; O 119: -0.79 0.25 3.33; O 89: -1.41 2.78 -1.59; O 140: 0.31 -3.29 1.23; Ga 36: 0.88 -3.40 -0.53; Ga 24: 0.49 3.61 0.28; O 76: 1.53 3.14 -1.17; Ga 40: 3.39 -1.65 0.74; In 20: -3.10 -0.33 2.47", "about_this_form": ["A wider search in r²SCAN has since found a lower form at this site and charge."], "O": "atom 132", "is": "the most changed O within 4 Å", "neighbours_(and_how_many_O_each_metal_has)": "Ga at 1.87 Å (4 O), Zn at 1.93 Å (4 O), In at 2.08 Å (5 O)", "from_the_defect_Å": 2.76, "in_the_perfect_film": "Ga at 1.82 Å (4 O), Zn at 1.93 Å (4 O), In at 2.11 Å (5 O)", "moved_from_there_Å": 0.19, "initial-state_shift_in_r²SCAN_eV": 0.36, "of_which_the_change_from_the_perfect_film_eV": 0.53, "absorption_in_the_perfect_film": {"cross-section_in_Mb_at_every_0.5_eV_from_528_eV": {"r²SCAN, whole hole": "0.00 0.00 0.00 0.00 0.00 0.01 0.02 0.08 0.20 0.39 0.63 0.81 0.88 0.89 0.96 1.05 1.00 0.93 0.83 0.72 0.69 0.71 0.67 0.56 0.44 0.40 0.38 0.37 0.39 0.40 0.35 0.32 0.35 0.41 0.44 0.43 0.42 0.40 0.36 0.33 0.33", "r²SCAN, half a hole": "0.00 0.00 0.00 0.00 0.01 0.02 0.06 0.12 0.21 0.37 0.54 0.66 0.73 0.77 0.84 0.98 1.17 1.26 1.10 0.95 0.96 0.92 0.86 0.73 0.60 0.52 0.48 0.50 0.52 0.47 0.40 0.39 0.46 0.51 0.50 0.50 0.49 0.45 0.39 0.37 0.36", "LAK, whole hole": "0.00 0.00 0.00 0.00 0.00 0.01 0.03 0.09 0.21 0.40 0.63 0.82 0.88 0.89 0.97 1.05 0.97 0.88 0.78 0.68 0.66 0.69 0.64 0.53 0.43 0.40 0.38 0.35 0.36 0.37 0.34 0.32 0.35 0.41 0.45 0.43 0.40 0.37 0.34 0.32 0.33"}, "peaks_in_eV_(and_Mb)": {"r²SCAN, whole hole": "535.5 (1.05), 542.3 (0.40), 545.0 (0.44)", "r²SCAN, half a hole": "536.4 (1.26), 541.9 (0.52), 544.6 (0.51)", "LAK, whole hole": "535.5 (1.05), 538.5 (0.69), 545.1 (0.45)"}, "edge_eV": {"r²SCAN, whole hole": 532.14, "r²SCAN, half a hole": 532.14, "LAK, whole hole": 532.11}, "mean_energy_eV": {"r²SCAN, whole hole": 538.62, "r²SCAN, half a hole": 538.94, "LAK, whole hole": 538.57}}, "absorption_with_the_defect": {"cross-section_in_Mb_at_every_0.5_eV_from_528_eV": {"r²SCAN, whole hole": "0.00 0.00 0.00 0.00 0.00 0.01 0.05 0.12 0.25 0.48 0.76 0.97 1.01 0.91 0.88 0.89 0.93 0.93 0.90 0.78 0.61 0.52 0.51 0.45 0.40 0.41 0.40 0.33 0.29 0.32 0.35 0.34 0.35 0.38 0.45 0.50 0.49 0.41 0.36 0.36 0.37", "r²SCAN, half a hole": "0.00 0.00 0.00 0.00 0.00 0.02 0.08 0.16 0.27 0.41 0.63 0.80 0.85 0.90 0.98 1.05 1.06 1.16 1.23 1.04 0.83 0.77 0.68 0.57 0.52 0.53 0.47 0.39 0.40 0.42 0.41 0.39 0.40 0.46 0.54 0.58 0.52 0.43 0.40 0.40 0.39", "LAK, whole hole": "0.00 0.00 0.00 0.00 0.00 0.01 0.05 0.13 0.28 0.52 0.78 0.96 1.00 0.90 0.87 0.87 0.90 0.89 0.85 0.75 0.58 0.50 0.49 0.44 0.39 0.40 0.38 0.32 0.28 0.31 0.34 0.34 0.35 0.38 0.44 0.49 0.45 0.39 0.35 0.35 0.37"}, "peaks_in_eV_(and_Mb)": {"r²SCAN, whole hole": "533.8 (1.02), 536.2 (0.94), 545.6 (0.51)", "r²SCAN, half a hole": "536.9 (1.24), 545.4 (0.58)", "LAK, whole hole": "533.8 (1.01), 536.1 (0.91), 545.5 (0.49)"}, "edge_eV": {"r²SCAN, whole hole": 532.0, "r²SCAN, half a hole": 531.93, "LAK, whole hole": 531.93}, "mean_energy_eV": {"r²SCAN, whole hole": 538.5, "r²SCAN, half a hole": 538.74, "LAK, whole hole": 538.44}}, "change_from_the_perfect_film_eV": {"edge": {"r²SCAN, whole hole": -0.15, "r²SCAN, half a hole": -0.22, "LAK, whole hole": -0.18}, "mean energy": {"r²SCAN, whole hole": -0.11, "r²SCAN, half a hole": -0.2, "LAK, whole hole": -0.13}}, "run_times": ["r²SCAN ground state, with core levels and field gradients, in VASP, 2 runs (167 to 168 atoms): 789 to 1,881 s each on 16 vCPUs (Intel Xeon).", "r²SCAN single point with a core hole, and its absorption at that density, in VASP, 2 runs (167 to 168 atoms): 1,480 to 2,276 s each on 16 vCPUs (AMD EPYC).", "r²SCAN single point with half a core hole, and its absorption at that density, in VASP, 2 runs (167 to 168 atoms): 2,102 to 3,003 s each on 16 vCPUs (AMD EPYC, Intel Xeon).", "LAK single point with a core hole, and its absorption at that density, in VASP, 2 runs (167 to 168 atoms): 2,258 to 3,106 s each on 16 vCPUs (AMD EPYC).", "LAK ground state, with core levels and field gradients, in VASP, 2 runs (167 to 168 atoms): 911 to 971 s each on 16 vCPUs (AMD EPYC, Intel Xeon)."]}